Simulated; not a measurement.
{"formula": "Li3Mn3VS8", "space_group": "R-3m", "property": "relaxed structure and formation energy", "method": {"name": "r²SCAN", "program": "dft", "known_error": "On magnetic metals in our tests, it missed measured formation enthalpies by 0.08 eV per atom and volumes by 2% on average. Its competing phases and elements may have used any of our builds. Put on one zero, their energies agreed within 0.13 meV per atom in nine of ten, but about one magnetic run in fifty ended in another state."}, "notes": ["A learned potential took the relaxation's first steps, and DFT finished it. No distortion of lower symmetry was looked for, except any that an order of spins or orbitals brings, so the crystal may be unstable against one.", "The hull is built from a list of measured and predicted phases of these elements, in the same method. Most of those were relaxed by a learned potential and then loosely by DFT, which in a few left the potential's cell as it was.", "In our tests the cohesive energies of 22 transition metals missed by 0.4 eV per atom on average, and a compound carries its elements' errors in proportion.", "The states at the Fermi level are averaged over about 0.1 eV.", "A label such as S1 counts that element's sites, in the structure's order.", "Our list of phases has no other structure of this formula, so none was compared.", "Without a U, r²SCAN can turn an insulating sulfide or selenide with moments into a metal, as r²SCAN did GaV₄S₈ in our tests, though most such metals had no gap in HSE06 either.", "r²SCAN can give a metal moments that are too large, or that the real one lacks, and can choose the wrong order."], "caution": "Some of these results are doubtful; see the notes after them.", "structure": {"cell": {"a": 6.996, "c": 18.093}, "sites": [["Li", "9d", 0.5, 0, 0.5], ["Mn", "9e", 0.5, 0, 0], ["V", "3a", 0, 0, 0], ["S", "6c", 0, 0, 0.2553], ["S", "18h", 0.1672, 0.8328, 0.5934]], "relaxed_in": "r²SCAN", "before_relaxation": {"source": "a calculated one from the Alexandria database", "space_group": "R-3m", "cell": {"a": 6.744, "c": 18.353}, "sites": [["Li", "9d", 0.5, 0, 0.5], ["Mn", "9e", 0.5, 0, 0], ["V", "3a", 0, 0, 0], ["S", "6c", 0, 0, 0.2607], ["S", "18h", 0.1632, 0.8368, 0.5924]]}}, "values": {"formation_energy_eV_per_atom": -1.112, "energy_above_hull_meV_per_atom": 33, "cohesive_energy_eV_per_atom": 3.96, "band_gap_eV": 0.0, "states_at_fermi_level_per_eV_per_atom": 0.45, "unenhanced_sommerfeld_coefficient_mJ_per_K2_per_mol_of_atoms": 1.05, "density_g_per_cm3": 3.2, "volume_Å3_per_atom": 17.04, "magnetic_order": "ferromagnetic", "kind_of_order_is_decided_in_this_method": true, "net_moment_μB_per_formula_unit": 13.0, "dimensions_of_bonding": 3, "is_polar": false, "nearest_neighbours_Å": {"V–S": 2.41, "Mn–S": 2.42, "Li–S": 2.58}, "neighbours": {"Li": "6 S (2 at 2.58 and 4 at 2.63 Å) [LiS₆ octahedron, angles 83 to 97°]", "Mn": "6 S (4 at 2.42 and 2 at 2.46 Å) [MnS₆ octahedron]", "V": "6 S at 2.41 Å [VS₆ octahedron]", "S1": "3 Mn at 2.46 Å and 3 Li at 2.58 Å", "S2": "1 V at 2.41 Å, 2 Mn at 2.42 Å and 2 Li at 2.63 Å"}, "shortest_distances_of_other_pairs_Å": {"Li–Li": 3.5, "Mn–Mn": 3.5, "Mn–V": 3.5, "Li–Mn": 3.63, "Li–V": 3.63}, "lowest_mixture_of_other_formulas": [{"formula": "LiMnS2", "space_group": "Pnnm", "share_of_atoms": 0.667, "formation_energy_eV_per_atom": -1.166, "structure_is_from": "our own calculations"}, {"formula": "LiV2S4", "space_group": "C2/m", "share_of_atoms": 0.233, "formation_energy_eV_per_atom": -1.241, "structure_is_from": "Alexandria"}, {"formula": "MnS2", "space_group": "P-3m1", "share_of_atoms": 0.1, "formation_energy_eV_per_atom": -0.782, "structure_is_by_analogy": true}], "energy_above_that_mixture_meV_per_atom": 33}, "notes_on_the_results": {"notes": ["Through its 6 S, Li shares edges with 4 Li, 4 Mn and 2 V, and corners with 6 Mn. Through its 6 S, Mn shares edges with 4 Li, 4 Mn and 2 V, and corners with 6 Li. Through its 6 S, V shares edges with 6 Li and 6 Mn.", "The formation energy is relative to bcc Li, antiferromagnetic δ-Mn (lower in r²SCAN than its usual form), bcc V and orthorhombic S₈.", "The V ions lie on a symmetry axis and, by a rough count from the net moment, may have their d level partly filled, and no run started from a Jahn–Teller distortion that alternates from ion to ion. So r²SCAN could have missed a gap that needs such a distortion, or an order of the orbitals or charges."]}, "run_times": {"relaxation_and_ground_state": ["The learned potential PET-OMat, first guess at the structure, which DFT may not use (15 atoms): 10 s on 4 vCPUs (AMD EPYC).", "r²SCAN single point, 2 runs (15 atoms, spin-polarised): 24 s (50 k-points) and 33 s (48 k-points) on 4 vCPUs (Intel Xeon).", "r²SCAN single point, 17 runs (spin-polarised): from 9 s (15 atoms, 256 k-points, light settings) to 91 s (30 atoms, 108 k-points, light settings) on 16 vCPUs (Intel Xeon), summing to 11 min.", "r²SCAN relaxation, 5 runs (spin-polarised): from 18 s (15 atoms, 196 k-points, 6 steps) to 3.5 min (30 atoms, 72 k-points, 11 steps) on 16 vCPUs (Intel Xeon), summing to 6.8 min.", "r²SCAN single point with band energies, 4 runs (15 atoms, 392 k-points, spin-polarised): from 8 s to 30 s (both of those: bands at 6 k-points) on 16 vCPUs, summing to 76 s.", "Together these used 5.2 vCPU-hours."]}}